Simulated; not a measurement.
{"formula": "Ag2NiMnO4", "space_group": "P2/m", "property": "band gap", "method": {"name": "HSE06, without phonons or spin–orbit coupling", "program": "dft", "known_error": "In our tests on 44 magnetic insulators of 3d metals, HSE06 missed the measured gap, mostly an edge of absorption, by 0.7 eV on average, and was usually too wide."}, "notes": ["Whether the gap is direct is judged in the zone of the magnetic cell, which is twice as large as the crystal's primitive cell and folds its bands.", "HSE06 can hold up moments and open a false gap in a compound that is really a metal, as many with one d electron or a mixed valence are.", "The remaining notes are on the crystal's structure and ground state.", "r²SCAN+U can choose the wrong magnetic order, or give one to a crystal that really has none."], "caution": "The crystal's structure or ground state is in some doubt; see the notes after the results.", "values": {"band_gap_eV": 1.44, "gap_type": "indirect, but nearly direct", "least_direct_gap_eV": 1.45, "sizes_of_the_largest_moments_within_atomic_spheres_μB": {"Mn": 2.7, "Ni": 1.68}}, "structure": {"cell": {"a": 5.189, "b": 2.948, "c": 6.424, "beta": 106.51}, "sites": [["Ag", "1a", 0, 0, 0], ["Ag", "1e", 0.5, 0.5, 0], ["Ni", "1f", 0, 0.5, 0.5], ["Mn", "1g", 0.5, 0, 0.5], ["O", "2m", 0.1325, 0, 0.3378], ["O", "2n", 0.4094, 0.5, 0.6615]], "relaxed_in": "r²SCAN+U (U = 2.4 eV on Ni and 1.7 eV on Mn)", "starting_structure": "a calculated one, made by putting other elements into a structure from the Materials Project or the Crystallography Open Database and relaxing it with the learned potential PET-OMat"}, "ground_state": {"method": "r²SCAN+U", "program": "dft", "energy_above_hull_meV_per_atom": 0, "band_gap_eV": 0.56, "magnetic_order": "antiferromagnetic"}, "notes_on_the_results": {"notes": ["The remaining notes are on the crystal's structure and ground state.", "In rougher runs, whose k-points may differ, another magnetic order has nearly the lowest one's energy, and a gap in r²SCAN+U that is about 0.4 eV narrower."]}, "run_times": {"this_property": ["HSE06 single point with band energies (16 atoms, 40 k-points, bands at 5 k-points, spin-polarised): 56 s on 16 vCPUs (AMD EPYC)."]}}